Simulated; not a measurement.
{"series": "A free film of polar orthorhombic (Pca2₁) ZrO2 with (001) faces, with its lattice free, bare", "what_changes": "the thickness", "about": "These values are gathered from the members' own records, and the series may have further members that aren't given here. A pair of members is compared in the methods that have both. The methods disagree on it if two put it in opposite orders, each by more than any stated margin, and it's otherwise too close to tell if one is within that margin. Signs are counted likewise. A percentage is null where the mean size is within the margin. Agreement between methods doesn't show that they're right.", "quantities": [{"quantity": "the film's energy over the compound's usual crystal, in meV per cation", "methods_and_checks": ["Single points, in VASP unless another code is named, on r²SCAN+rVV10 structures that the learned potential PET-MAD searched, at 0 K with static nuclei. One-shot HSE06 is HSE06's energy and levels on r²SCAN+rVV10's orbitals, without self-consistency. r²SCAN+rVV10's bare surface energies, as means over Wulff shapes, against 17 measured on oxides, nearly all by calorimetry on powders: 28% off on average (our mark is 25%), and 7 are too large in size; the changes between them are 79% off (mark 50%), and 37 of 49 go the right way. This missed our marks. The measurements disagree too: monoclinic ZrO2 has 3.45 J/m² by its heat of solution (Radha et al., 2009), and 1.93 by that of adsorbing water (Drazin and Castro, 2015). r²SCAN+rVV10's shifts of the outer atoms, against 18 from diffraction on TiO2, Al2O3, MgO and ZnO: 64% off on average (our mark is 40%), and 12 are too large in size; 16 of 18 have the right sign. This missed our marks. A search with twice the effort, from another seed, found a lower form, by over 0.02 J/m², in 0 of 40 bare films that keep their phase. The largest gain was 0.00 J/m², or 0% of their mean surface energy. The records give the forms so found, but a film with no such start may have missed as much."], "members": [{"member": "2 layers", "note": "It has left its phase, as it was cut. DFT relaxed no start in that phase.", "r²SCAN+rVV10": 853.5, "r²SCAN": 683.8, "PBEsol": 639.5, "LDA": 830.7, "one-shot HSE06": 568.2, "HSE06": 571.0}, {"member": "4 layers", "note": "It has left its phase, as it was cut. DFT relaxed no start in that phase.", "r²SCAN+rVV10": 515.2, "r²SCAN": 423.7, "PBEsol": 397.6, "LDA": 497.2, "one-shot HSE06": 366.7, "HSE06": 367.5}, {"member": "6 layers", "note": "It has left its phase, as it was cut. DFT relaxed no start in that phase.", "r²SCAN+rVV10": 373.9, "r²SCAN": 311.8, "PBEsol": 291.5, "LDA": 359.9, "one-shot HSE06": 273.6, "HSE06": 273.9}, {"member": "8 layers", "note": "It has left its phase, as it was cut. DFT relaxed no start in that phase.", "r²SCAN+rVV10": 350.9, "r²SCAN": 302.4, "PBEsol": 293.9, "LDA": 346.8, "one-shot HSE06": 274.6, "HSE06": 275.1}], "agreement": {"margin": 8.0, "all methods": {"on_each_member's_sign": {"agree": 4, "disagree": 0}, "on_each_pair's_order": {"agree": 5, "disagree": 0, "too_close_to_tell": 1}}, "r²SCAN against r²SCAN+rVV10": {"on_each_member's_sign": {"agree": 4, "disagree": 0}, "on_each_pair's_order": {"agree": 6, "disagree": 0}, "mean_difference": -93.0, "mean_absolute_difference_as_percent_of_the_mean_size": 17.8, "mean_absolute_difference_in_changes_between_members_as_percent_of_their_mean_size": 23.8}, "PBEsol against r²SCAN+rVV10": {"on_each_member's_sign": {"agree": 4, "disagree": 0}, "on_each_pair's_order": {"agree": 5, "disagree": 0, "too_close_to_tell": 1}, "mean_difference": -118.0, "mean_absolute_difference_as_percent_of_the_mean_size": 22.5, "mean_absolute_difference_in_changes_between_members_as_percent_of_their_mean_size": 30.7}, "LDA against r²SCAN+rVV10": {"on_each_member's_sign": {"agree": 4, "disagree": 0}, "on_each_pair's_order": {"agree": 6, "disagree": 0}, "mean_difference": -14.7, "mean_absolute_difference_as_percent_of_the_mean_size": 2.8, "mean_absolute_difference_in_changes_between_members_as_percent_of_their_mean_size": 3.6}, "one-shot HSE06 against r²SCAN+rVV10": {"on_each_member's_sign": {"agree": 4, "disagree": 0}, "on_each_pair's_order": {"agree": 5, "disagree": 0, "too_close_to_tell": 1}, "mean_difference": -153.0, "mean_absolute_difference_as_percent_of_the_mean_size": 29.2, "mean_absolute_difference_in_changes_between_members_as_percent_of_their_mean_size": 40.9}, "HSE06 against r²SCAN+rVV10": {"on_each_member's_sign": {"agree": 4, "disagree": 0}, "on_each_pair's_order": {"agree": 5, "disagree": 0, "too_close_to_tell": 1}, "mean_difference": -152.0, "mean_absolute_difference_as_percent_of_the_mean_size": 28.9, "mean_absolute_difference_in_changes_between_members_as_percent_of_their_mean_size": 40.5}}}, {"quantity": "the film's gap, in eV", "methods_and_checks": ["Single points, in VASP unless another code is named, on r²SCAN+rVV10 structures that the learned potential PET-MAD searched, at 0 K with static nuclei. One-shot HSE06 is HSE06's energy and levels on r²SCAN+rVV10's orbitals, without self-consistency. The crystals' ionisation energies in HSE06, one-shot or self-consistent, against 9 from photoemission on oxides and GaN: 7% off on average (our mark is 10%), and 3 are too large in size; the changes between them are 71% off (mark 50%), and 24 of 27 go the right way. This missed our marks. A search with twice the effort, from another seed, found a lower form, by over 0.02 J/m², in 0 of 40 bare films that keep their phase. The largest gain was 0.00 J/m², or 0% of their mean surface energy. The records give the forms so found, but a film with no such start may have missed as much. One-shot gaps are wider than self-consistent ones by 10% in TiO2, 32% in CeO2, and within 5% of them in our other compounds that had both."], "members": [{"member": "2 layers", "note": "It has left its phase, as it was cut. DFT relaxed no start in that phase.", "r²SCAN+rVV10": 5.08, "one-shot HSE06": 6.34, "HSE06": 6.22}, {"member": "4 layers", "note": "It has left its phase, as it was cut. DFT relaxed no start in that phase.", "r²SCAN+rVV10": 4.71, "one-shot HSE06": 5.97, "HSE06": 5.85}, {"member": "6 layers", "note": "It has left its phase, as it was cut. DFT relaxed no start in that phase.", "r²SCAN+rVV10": 4.61, "one-shot HSE06": 5.86, "HSE06": 5.74}, {"member": "8 layers", "note": "It has left its phase, as it was cut. DFT relaxed no start in that phase.", "r²SCAN+rVV10": 4.21, "one-shot HSE06": 5.42, "HSE06": 5.31}], "agreement": {"margin": 0.05, "all methods": {"on_each_member's_sign": {"agree": 4, "disagree": 0}, "on_each_pair's_order": {"agree": 6, "disagree": 0}}, "one-shot HSE06 against r²SCAN+rVV10": {"on_each_member's_sign": {"agree": 4, "disagree": 0}, "on_each_pair's_order": {"agree": 6, "disagree": 0}, "mean_difference": 1.24, "mean_absolute_difference_as_percent_of_the_mean_size": 26.8, "mean_absolute_difference_in_changes_between_members_as_percent_of_their_mean_size": 5.9}, "HSE06 against r²SCAN+rVV10": {"on_each_member's_sign": {"agree": 4, "disagree": 0}, "on_each_pair's_order": {"agree": 6, "disagree": 0}, "mean_difference": 1.13, "mean_absolute_difference_as_percent_of_the_mean_size": 24.2, "mean_absolute_difference_in_changes_between_members_as_percent_of_their_mean_size": 4.8}}}, {"quantity": "the mean strain of the free lattice, in per cent", "methods_and_checks": ["Single points, in VASP unless another code is named, on r²SCAN+rVV10 structures that the learned potential PET-MAD searched, at 0 K with static nuclei. One-shot HSE06 is HSE06's energy and levels on r²SCAN+rVV10's orbitals, without self-consistency. It hasn't been checked against measurements. A search with twice the effort, from another seed, found a lower form, by over 0.02 J/m², in 0 of 40 bare films that keep their phase. The largest gain was 0.00 J/m², or 0% of their mean surface energy. The records give the forms so found, but a film with no such start may have missed as much."], "members": [{"member": "2 layers", "note": "It has left its phase, as it was cut. DFT relaxed no start in that phase.", "r²SCAN+rVV10": -1.02}, {"member": "4 layers", "note": "It has left its phase, as it was cut. DFT relaxed no start in that phase.", "r²SCAN+rVV10": -0.64}, {"member": "6 layers", "note": "It has left its phase, as it was cut. DFT relaxed no start in that phase.", "r²SCAN+rVV10": -0.45}, {"member": "8 layers", "note": "It has left its phase, as it was cut. DFT relaxed no start in that phase.", "r²SCAN+rVV10": -0.74}]}, {"quantity": "the vacuum's level beside the polarisation's negative face, over that beside its positive one, in eV", "methods_and_checks": ["Single points, in VASP unless another code is named, on r²SCAN+rVV10 structures that the learned potential PET-MAD searched, at 0 K with static nuclei. One-shot HSE06 is HSE06's energy and levels on r²SCAN+rVV10's orbitals, without self-consistency. It hasn't been checked against measurements. A search with twice the effort, from another seed, found a lower form, by over 0.02 J/m², in 0 of 40 bare films that keep their phase. The largest gain was 0.00 J/m², or 0% of their mean surface energy. The records give the forms so found, but a film with no such start may have missed as much."], "members": [{"member": "2 layers", "note": "It has left its phase, as it was cut. DFT relaxed no start in that phase.", "r²SCAN+rVV10": 0.0, "r²SCAN": 0.0, "PBEsol": 0.0, "LDA": 0.0}, {"member": "4 layers", "note": "It has left its phase, as it was cut. DFT relaxed no start in that phase.", "r²SCAN+rVV10": 0.0, "r²SCAN": 0.0, "PBEsol": 0.0, "LDA": 0.0}, {"member": "6 layers", "note": "It has left its phase, as it was cut. DFT relaxed no start in that phase.", "r²SCAN+rVV10": -0.01, "r²SCAN": -0.01, "PBEsol": -0.01, "LDA": -0.01}, {"member": "8 layers", "note": "It has left its phase, as it was cut. DFT relaxed no start in that phase.", "r²SCAN+rVV10": 0.0, "r²SCAN": 0.0, "PBEsol": 0.0, "LDA": 0.0}], "agreement": {"margin": 0.05, "all methods": {"on_each_member's_sign": {"agree": 0, "disagree": 0, "too_close_to_tell": 4}, "on_each_pair's_order": {"agree": 0, "disagree": 0, "too_close_to_tell": 6}}, "r²SCAN against r²SCAN+rVV10": {"on_each_member's_sign": {"agree": 0, "disagree": 0, "too_close_to_tell": 4}, "on_each_pair's_order": {"agree": 0, "disagree": 0, "too_close_to_tell": 6}, "mean_difference": 0.0, "mean_absolute_difference_as_percent_of_the_mean_size": null, "mean_absolute_difference_in_changes_between_members_as_percent_of_their_mean_size": null}, "PBEsol against r²SCAN+rVV10": {"on_each_member's_sign": {"agree": 0, "disagree": 0, "too_close_to_tell": 4}, "on_each_pair's_order": {"agree": 0, "disagree": 0, "too_close_to_tell": 6}, "mean_difference": 0.0, "mean_absolute_difference_as_percent_of_the_mean_size": null, "mean_absolute_difference_in_changes_between_members_as_percent_of_their_mean_size": null}, "LDA against r²SCAN+rVV10": {"on_each_member's_sign": {"agree": 0, "disagree": 0, "too_close_to_tell": 4}, "on_each_pair's_order": {"agree": 0, "disagree": 0, "too_close_to_tell": 6}, "mean_difference": 0.0, "mean_absolute_difference_as_percent_of_the_mean_size": null, "mean_absolute_difference_in_changes_between_members_as_percent_of_their_mean_size": null}}}]}